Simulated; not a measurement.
{"material": "amorphous Si₆₈B₂₀Zr₁₂ oxide", "family": "silicate glasses and oxynitrides", "design": {"base": "Si", "second": "B", "second_percent": 20, "third": "Zr", "third_percent": 12, "fourth": null, "fourth_percent": 0, "nitrogen": 0}, "nominal_atomic_percent": {"B": 6.9, "O": 65.52, "Si": 23.45, "Zr": 4.14}, "method": "One cell of this glass, which learned potentials quenched from the melt and DFT then relaxed. One cell's values scatter about the glass's. Springs kept the hot anions from pairing. So fast a quench leaves more disorder than a real glass has, and the composition may really crystallise or unmix. VASP then calculated the cells in r²SCAN+rVV10 at one k-point, without spin. A cell counts as relaxed if no force is over 0.15 eV/Å. A learned potential proposes how the ions follow a strain or a field, and directions in which it slides are pinned. That can leave one cell's modulus a fifth too high. The moduli are Voigt's averages, an upper bound. Neighbours are counted within 1.32 times the cation's usual distance to its three nearest anions, and their means are over the cations. The mean bond length averages each kind of bond's median. The formation energy is from the elements' crystals and molecules, whose runs had their own cutoff and k-meshes, with no correction. The electrons' responses are plain r²SCAN's. The spectrum is of independent electrons on a finer mesh, with the empty bands raised by HSE06's shift. Tauc's line is fitted where α is 30,000 to 100,000 per cm, and no gap is given where it ends well below the cells' lowest transitions. The index is at 633 nm, from ε∞ in a finite field, with that spectrum's dispersion.", "check_against_measurements": {"summary": "Against measurements on dense films and bulk glasses of oxides and oxynitrides, this method's mean error, and its root-mean-square error in a change, were: density 1% low and 5% (45 cases); Young's modulus 18% low and 21% (29 cases); index 1% high and 3% (34 cases); dielectric constant κ 3% low and 37% (76 cases); Tauc gap 13% low and 23% (31 cases, and 1 with no value). Over amorphous materials of all sorts, they were 1% high and 2% for 50 bond lengths, and 1% high and 13% for 53 coordination numbers. No formation energy or thermal conductivity was compared.", "properties": {"density": {"bar": "met", "least_change_taken_as_resolved": "12%"}, "Young's modulus": {"bar": "missed, with an error in a change of 21% (23% among films), against a bar of 11% and 64% for predicting no change", "least_change_taken_as_resolved": "26%"}, "refractive index": {"bar": "missed, with an error in a change of 4.1% among films, against a bar of 3.5% and 19% for predicting no change", "least_change_taken_as_resolved": "7%"}, "dielectric constant κ": {"bar": "missed, with an error in a change of 37% (45% among films), against a bar of 15% and 90% for predicting no change", "least_change_taken_as_resolved": "57%"}, "Tauc gap": {"bar": "missed, with an error in a change of 23%, against a bar of 9% and 39% for predicting no change", "least_change_taken_as_resolved": "26%"}, "mean bond length": {"bar": "missed, with an error in a change of 2.7% among films, against a bar of 2% and 22% for predicting no change", "least_change_taken_as_resolved": "4%"}, "mean coordination number": {"bar": "missed, with an error in a change of 13% (15% among films), against a bar of 10% and 69% for predicting no change", "least_change_taken_as_resolved": "17%"}}}, "atoms_in_the_cell": {"B": 6, "O": 63, "Si": 23, "Zr": 4}, "density_g_per_cm3": 2.363, "youngs_modulus_gpa": 50.246, "mean_coordination": 3.879, "mean_bond_length_angstrom": 1.637, "formation_energy_ev_per_atom": -2.95, "static_dielectric_constant": 4.305, "refractive_index": 1.51, "tauc_gap_ev": 6.799, "bulk_modulus_gpa": 36.493, "shear_modulus_gpa": 19.774, "electronic_dielectric_constant": 2.25, "hse06_gap_between_levels_at_gamma_ev": 6.492, "failures": [], "structure_from_the_learned_potential": {"cubic_cell_side_angstrom": 11.37, "positions_angstrom": {"B": [[1.825, 9.763, 8.993], [5.365, 5.56, 3.768], [5.018, 1.272, 9.076], [5.025, 7.258, 6.885], [10.491, 0.386, 10.107], [7.308, 2.06, 5.601]], "O": [[5.92, 2.309, 9.108], [7.082, 2.762, 6.734], [7.363, 3.865, 11.116], [8.151, 6.226, 10.061], [3.076, 10.382, 0.363], [4.536, 6.443, 3.16], [2.224, 7.407, 5.198], [2.209, 2.355, 3.45], [6.178, 7.98, 1.918], [7.97, 11.36, 8.28], [9.425, 4.027, 9.377], [3.743, 6.887, 7.243], [8.239, 3.402, 2.165], [2.478, 11.034, 9.283], [11.022, 5.528, 5.217], [4.769, 3.91, 7.318], [4.023, 0.415, 3.625], [6.026, 10.001, 4.062], [3.983, 9.141, 2.883], [6.481, 5.034, 3.157], [0.425, 3.091, 10.361], [7.118, 10.657, 10.731], [1.517, 8.906, 9.958], [10.191, 9.886, 3.744], [7.193, 1.419, 0.857], [5.54, 10.959, 1.625], [0.702, 9.909, 1.767], [9.5, 2.47, 0.099], [11.003, 8.134, 5.589], [4.721, 0.64, 10.256], [6.808, 9.824, 6.559], [0.463, 7.193, 0.71], [10.163, 1.414, 9.229], [8.856, 4.623, 4.311], [5.308, 7.861, 5.664], [0.968, 6.468, 7.213], [0.504, 7.553, 3.219], [7.12, 2.635, 4.378], [5.12, 5.132, 5.048], [9.364, 10.15, 6.314], [8.406, 8.304, 4.601], [8.054, 10.374, 1.774], [9.46, 7.585, 1.931], [9.566, 6.687, 7.249], [2.699, 4.845, 5.998], [4.431, 0.928, 7.91], [0.172, 0.536, 10.967], [0.615, 2.426, 1.462], [4.249, 10.146, 6.024], [1.71, 9.65, 7.649], [3.511, 7.571, 0.973], [11.097, 3.214, 3.866], [0.181, 0.677, 3.374], [10.736, 5.397, 2.526], [2.533, 1.593, 11.155], [2.343, 0.944, 5.668], [1.288, 9.806, 4.343], [4.167, 2.709, 5.05], [6.033, 7.103, 7.762], [7.021, 4.584, 8.546], [8.163, 8.895, 9.059], [9.729, 10.642, 10.157], [7.76, 0.773, 5.686]], "Si": [[0.979, 1.916, 11.358], [4.151, 4.115, 5.839], [10.916, 6.579, 6.433], [3.191, 1.558, 4.442], [6.971, 11.192, 0.894], [10.23, 2.82, 10.051], [8.044, 2.759, 0.721], [0.278, 10.461, 3.185], [10.438, 4.687, 3.943], [4.83, 10.526, 3.008], [5.605, 9.449, 5.554], [0.662, 2.181, 3.042], [2.424, 6.388, 6.453], [7.989, 4.648, 9.862], [10.948, 6.934, 1.997], [3.23, 0.184, 10.702], [9.665, 9.153, 5.087], [4.572, 7.75, 2.161], [7.975, 10.925, 6.73], [7.616, 3.931, 3.54], [8.225, 10.409, 9.587], [6.163, 3.358, 7.907], [1.049, 8.232, 4.532]], "Zr": [[1.869, 8.706, 0.551], [7.908, 7.146, 8.345], [3.001, 11.147, 7.098], [7.934, 8.601, 2.605]]}}, "structure_relaxed_by_dft": {"cubic_cell_side_angstrom": 11.356, "positions_angstrom": {"B": [[1.792, 9.75, 8.974], [5.358, 5.56, 3.768], [5.019, 1.255, 9.048], [5.02, 7.24, 6.87], [10.489, 0.379, 10.103], [7.304, 2.057, 5.589]], "O": [[5.927, 2.29, 9.085], [7.079, 2.774, 6.715], [7.356, 3.86, 11.099], [8.17, 6.223, 10.058], [3.079, 10.354, 0.359], [4.528, 6.444, 3.162], [2.221, 7.383, 5.181], [2.225, 2.357, 3.431], [6.155, 7.989, 1.902], [7.952, 11.354, 8.286], [9.413, 4.012, 9.35], [3.736, 6.876, 7.23], [8.247, 3.409, 2.159], [2.463, 11.018, 9.264], [11.019, 5.526, 5.21], [4.769, 3.92, 7.32], [4.029, 0.414, 3.631], [6.026, 9.969, 4.049], [3.961, 9.129, 2.881], [6.473, 5.03, 3.16], [0.436, 3.089, 10.337], [7.112, 10.632, 10.738], [1.472, 8.9, 9.943], [10.185, 9.889, 3.765], [7.18, 1.424, 0.861], [5.527, 10.947, 1.623], [0.698, 9.902, 1.768], [9.49, 2.456, 0.084], [10.996, 8.123, 5.579], [4.72, 0.611, 10.225], [6.799, 9.811, 6.556], [0.433, 7.182, 0.695], [10.17, 1.401, 9.208], [8.845, 4.619, 4.316], [5.307, 7.84, 5.643], [0.969, 6.461, 7.216], [0.5, 7.55, 3.206], [7.118, 2.626, 4.361], [5.111, 5.136, 5.051], [9.363, 10.137, 6.337], [8.393, 8.3, 4.619], [8.051, 10.384, 1.807], [9.428, 7.59, 1.955], [9.55, 6.679, 7.23], [2.688, 4.827, 5.988], [4.427, 0.923, 7.874], [0.183, 0.537, 10.966], [0.618, 2.438, 1.457], [4.243, 10.131, 6.01], [1.676, 9.644, 7.623], [3.487, 7.55, 0.966], [11.094, 3.214, 3.867], [0.191, 0.687, 3.369], [10.709, 5.395, 2.524], [2.543, 1.584, 11.139], [2.325, 0.952, 5.649], [1.301, 9.798, 4.34], [4.176, 2.704, 5.054], [6.029, 7.085, 7.749], [7.021, 4.585, 8.538], [8.149, 8.887, 9.038], [9.715, 10.627, 10.166], [7.748, 0.765, 5.684]], "Si": [[0.992, 1.923, 11.345], [4.149, 4.112, 5.841], [10.91, 6.573, 6.427], [3.198, 1.564, 4.436], [6.965, 11.185, 0.907], [10.226, 2.812, 10.024], [8.041, 2.758, 0.72], [0.281, 10.456, 3.19], [10.426, 4.684, 3.944], [4.821, 10.507, 3.004], [5.601, 9.427, 5.548], [0.672, 2.19, 3.036], [2.419, 6.37, 6.445], [7.988, 4.646, 9.852], [10.916, 6.93, 1.994], [3.226, 0.171, 10.678], [9.659, 9.146, 5.103], [4.551, 7.738, 2.153], [7.966, 10.913, 6.736], [7.611, 3.927, 3.533], [8.214, 10.393, 9.586], [6.165, 3.357, 7.895], [1.055, 8.223, 4.52]], "Zr": [[1.843, 8.689, 0.547], [7.901, 7.13, 8.335], [2.982, 11.137, 7.076], [7.901, 8.607, 2.629]]}}, "run_times": ["melt and quench on the learned potential PET-MAD-S 1.6 (with VASP's single points, to correct its pressure), 6 runs (96 to 101 atoms): 5,533 to 7,854 s each on 4 vCPUs (AMD EPYC).", "r²SCAN+rVV10 relaxation in VASP, 6 runs (96 to 101 atoms): 275 to 1,047 s each on 16 vCPUs (AMD EPYC, Intel Xeon).", "r²SCAN response to a field in VASP, 4 runs (96 to 101 atoms): 744 to 2,463 s each on 16 vCPUs (AMD EPYC, Intel Xeon).", "r²SCAN response to a field in VASP (again, by damped steps, as the Born charges had missed their sum rule), 3 runs (96 to 101 atoms): 1,259 to 2,953 s each on 16 vCPUs (AMD EPYC).", "r²SCAN+rVV10 force constants in VASP, 4 runs (96 to 101 atoms): 366 to 901 s each on 16 vCPUs (AMD EPYC, Intel Xeon).", "r²SCAN+rVV10 elastic constants in VASP, 6 runs (96 to 101 atoms): 624 to 1,727 s each on 16 vCPUs (AMD EPYC, Intel Xeon).", "HSE06 levels in VASP, 4 runs (96 to 101 atoms): 109 to 240 s each on 16 vCPUs (AMD EPYC, Intel Xeon).", "r²SCAN optical spectrum in VASP, 4 runs (96 to 101 atoms): 555 to 709 s each on 16 vCPUs (AMD EPYC, Intel Xeon)."]}